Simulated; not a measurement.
{"step": "CH3C(CH)OH* → CH2C(CH)OH* + H*", "face": "Pt(111)", "about": "Part of a network of reactions for the thermal atomic layer deposition of Pt on itself. The slab was cut from the crystal at rev-vdW-DF2's lattice (a = 3.954 Å), and is 6.8 Å thick, with its lowest 50% of atoms held. In rev-vdW-DF2's tests of this slab with Cl, CO and an adatom, a finer k-mesh than the energies' moved an energy of adsorption by up to 0.02 eV (1.5%), a wider cell (where the site was the same) by 0.03 eV (1.7%), and more held layers by 0.04 eV (2.7%), where the percentages are of those energies' mean size.", "method": "Plane-wave PAW DFT in our DFT code. rev-vdW-DF2 made the structures and vibrations, from starts that learned potentials proposed, and r²SCAN+rVV10, optB88-vdW and RPBE are single points on those structures. optB88-vdW is close kin to rev-vdW-DF2, so their agreement shows little, and RPBE has no dispersion, so it binds large fragments too weakly. A star marks what is adsorbed. Each fragment is alone in its cell on a clean face, where a film that grows is crowded and rough. Energies are electronic, with no zero-point energy unless they say so. The slab is Pt76, with its lowest 38 atoms held, in a cell of 1.29 nm² by 25 Å, with a dipole correction. Its k-mesh is 2×2 shifted for structures and 3×3 shifted for energies, which are extrapolated from a Gaussian smearing of 0.2 eV. Each energy had a search for lower electronic states. rev-vdW-DF2's also tested for a magnet, and the other methods have spin only where it found one. Wavenumbers are with the slab held still, so by the reduced mass the stretch of a bond to one of its atoms is too low, by up to about half where that atom is much the lighter. Reactants and products are each at their lowest found, and apart, from runs that aren't among those timed here. Atoms count as bonded within 1.22 times the sum of their covalent radii plus 0.1 Å, and hollows of different stacking aren't told apart.", "search": "The learned potential PET-MAD began 18 scans and 40 guesses with the bonds half made, and refined the lowest, which it also tried at 24 other places. Another learned potential climbed from 32 copies of the lowest tops. DFT tried 3 of the lowest paths, and a lower one may exist. Moves between sites and conformers are taken to be faster than the step. One calculator jumped between all these structures, which is the likely cause of any warning on its trajectory's energy.", "known_errors": ["Against 15 barriers of small molecules on Ru, Rh, Ir and NiAl, derived from measurements (three are those of functionals that match molecular beams, one of them RPBE), the mean absolute error was 0.41 eV (46% of the mean size) in rev-vdW-DF2, 0.50 (55%) in r²SCAN+rVV10, 0.35 (39%) in optB88-vdW and 0.16 (18%) in RPBE. On average rev-vdW-DF2 put the 7 from the gas 0.56 eV (77%) too low, the 5 splittings on the surface 0.29 eV (31%) too low and the 3 recombinations 0.28 eV (22%) too high. In rev-vdW-DF2, 29 differences between them of over 0.2 eV (0.87 on average) were 58% off, and 86% had the right sign. So rev-vdW-DF2 missed our pass mark (0.2 eV and 25%, with differences under 50% off and 85% right in sign). RPBE met it. Trends between faces are barely tested. No measured case had a halogen, a precursor or a large ligand, or was on Mo or a silicide.", "A random 162 steps were searched again on PET-MAD alone, about three times as hard and from another seed. In rev-vdW-DF2 its top was over 0.1 eV lower (about 14% of a typical barrier) in 24, and that much higher in 11. Only 10 of the lower ones were converged saddles that lead to the products, and those were at most 0.5 eV lower.", "As a test of the program alone, VASP made r²SCAN+rVV10 single points on the same structures for 1099 steps of smaller fragments without spin. Its barriers differed from our DFT code's by a mean 0.004 eV (0.6% of their mean size), and by at most 0.03."], "outcome": "The top is a saddle that was converged on DFT's forces, with a negative curvature along its mode. DFT relaxations from its two sides gave the structures before and after it. Those could stop at 0.05 eV/Å, so either may be a shelf and no true minimum.", "top_above_the_reactants_eV": {"rev-vdW-DF2": 0.89, "r²SCAN+rVV10": 0.84, "optB88-vdW": 1.01, "RPBE": 1.06, "range": "0.22 eV, 23% of their mean size (0.17 eV without RPBE)"}, "reaction_energy_eV": {"rev-vdW-DF2": -0.01, "r²SCAN+rVV10": -0.13, "optB88-vdW": 0.1, "RPBE": 0.18, "range": "0.31 eV, 295% of their mean size (0.23 eV without RPBE)", "signs": "differ"}, "rates": {"about": "By transition-state theory, at kT/h over the highest in free energy of the top and the two sides, with no tunnelling, diffusion or count of equivalent paths. Where two fragments meet, a constant is per site, and is to be multiplied by both coverages. The adsorbate's atoms vibrate harmonically on a rigid slab, with imaginary modes and those under 50 cm⁻¹ raised to that, which understates the entropy of what is loosely bound.", "°C": [200, 300, 400], "forward": {"rev-vdW-DF2_zero_point_change_to_the_top_eV": -0.13, "rev-vdW-DF2_prefactor_over_the_top_at_300_°C_per_s": "4.2e+12", "log10_rate_constant_per_s": {"rev-vdW-DF2": [4.4, 5.9, 7.0], "r²SCAN+rVV10": [5.0, 6.4, 7.3], "optB88-vdW": [3.2, 4.9, 6.1], "RPBE": [2.6, 4.4, 5.7], "range": [2.4, 2.0, 1.6], "range_without_RPBE": [1.8, 1.5, 1.2]}}, "backward": {"rev-vdW-DF2_zero_point_change_to_the_top_eV": 0.02, "rev-vdW-DF2_prefactor_over_the_top_at_300_°C_per_s": "1.4e+13", "log10_rate_constant_per_s": {"rev-vdW-DF2": [3.3, 5.0, 6.3], "r²SCAN+rVV10": [2.5, 4.4, 5.8], "optB88-vdW": [3.3, 5.1, 6.3], "RPBE": [3.5, 5.2, 6.4], "range": [1.0, 0.8, 0.6], "range_without_RPBE": [0.8, 0.7, 0.5]}}}, "in_rev-vdW-DF2": {"apart": {"CH3C(CH)OH*": "C to 2 Pt; C to 1 Pt", "CH2C(CH)OH*": "C to 2 Pt; C to 1 Pt (×2)", "H*": "H to 3 Pt"}, "along_the_path": {"before": {"eV_against_the_top_on_the_structures_mesh": -0.89, "parting_C4–H5_Å": 1.1, "bonded": "C to 2 Pt; C to 1 Pt"}, "top": {"eV_against_the_top_on_the_structures_mesh": 0.0, "parting_C4–H5_Å": 1.5, "bonded": "C to 2 Pt; C to 1 Pt (×2); H to 1 Pt"}, "after": {"eV_against_the_top_on_the_structures_mesh": -0.86, "parting_C4–H5_Å": 2.9, "bonded": "C to 2 Pt; C to 1 Pt (×2); H to 3 Pt"}}, "at_the_top": {"bonds_to_the_slab_Å": {"C1–Pt(s)": [2.03, 2.08], "C3–Pt(s)": [2.11], "C4–Pt(s)": [2.29], "H5–Pt(s)": [1.61]}, "own_bonds_Å": {"C1–H2": 1.1, "C1–C3": 1.5, "C3–C4": 1.51, "C4–H6": 1.1, "C4–H7": 1.1, "C3–O8": 1.39, "O8–H9": 0.98}, "bader_charge_e": 0.14, "bader_charges_e": {"C1": -0.15, "H2": 0.08, "C3": 0.51, "C4": -0.07, "H5": 0.1, "H6": 0.07, "H7": 0.08, "O8": -1.04, "H9": 0.56}, "work_function_eV": {"clean": 5.95, "with_it": 5.33}, "d_band_centre_of_the_bonded_atoms_when_clean_eV": -2.18, "largest_move_of_a_slab_atom_Å": 0.19, "wavenumbers_cm-1": "774i 139 160 199 228 290 386 410 448 515 589 661 727 776 828 1034 1042 1088 1133 1213 1299 1381 2040 2932 2954 3047 3537", "structure_Å": "C1 0.00 0.00 1.56; H2 -0.69 -0.22 2.40; C3 1.38 0.42 1.96; C4 1.57 1.89 2.27; H5 2.37 2.99 1.64; H6 0.67 2.38 2.64; H7 2.39 1.98 3.00; O8 2.01 -0.35 2.92; H9 1.91 -1.30 2.67; Pt(s) -0.15 -1.55 0.18; Pt(s) -0.65 1.19 0.05; Pt(s) 2.18 0.04 0.05; Pt(s) 1.73 2.79 0.17"}}, "run_times": ["a search for a fragment's poses with the learned potential PET-MAD (85 atoms): 663 s on 16 vCPUs (Intel Xeon).", "a search for a step's saddles with the learned potential PET-MAD (85 atoms): 1,203 s on 16 vCPUs (Intel Xeon).", "rev-vdW-DF2 search for a saddle and its ends in our DFT code, with the learned potential PET-MAD choosing the steps (85 atoms): 1,757 s on 16 vCPUs (Intel Xeon).", "rev-vdW-DF2 relaxation of a slab in our DFT code (76 atoms): 85 s on 16 vCPUs (Intel Xeon).", "rev-vdW-DF2 single point on a slab in our DFT code, with a search for lower electronic states, 3 runs (76 to 85 atoms): 26 to 482 s each on 16 vCPUs (AMD EPYC).", "r²SCAN+rVV10 single point on a slab in our DFT code, with a search for lower electronic states, 2 runs (76 to 85 atoms): 201 to 771 s each on 16 vCPUs (AMD EPYC, Intel Xeon).", "optB88-vdW single point on a slab in our DFT code, with a search for lower electronic states, 2 runs (76 to 85 atoms): 76 to 106 s each on 16 vCPUs (AMD EPYC).", "RPBE single point on a slab in our DFT code, with a search for lower electronic states, 2 runs (76 to 85 atoms): 62 to 88 s each on 16 vCPUs (AMD EPYC, Intel Xeon).", "searches for saddles and their ends with a learned potential, and not DFT (85 atoms): 28 s on one shared H100.", "rev-vdW-DF2 force constants of an adsorbate by finite differences in our DFT code, 2 runs (85 atoms): 1,266 to 1,317 s each on 16 vCPUs (Intel Xeon)."]}